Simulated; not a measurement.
{"formula": "Li3YAc2Se6", "space_group": "C2/m", "property": "electric field gradients and quadrupole couplings", "method": {"name": "r²SCAN+rVV10", "program": "dft", "known_error": "In our tests on 74 crystals, 83 quadrupole couplings of various elements lay typically 10% from the measured ones, and within 25% four times in five, though small ones can be far off."}, "notes": ["The gradients are for atoms at rest. Vzz is the tensor's principal value of largest size. A coupling is the size of eQVzz/h, for the isotope's tabulated quadrupole moment Q (Stone, IAEA, INDC(NDS)-0833, 2021). A site's number counts its element's sites in the structure's order.", "We haven't compared a gradient at Ac with measurement, so the known error doesn't cover it.", "The values leave out spin–orbit coupling.", "The remaining notes are on the crystal's structure and ground state.", "The gap in r²SCAN+rVV10 is typically 20 to 30% too narrow, by our tests."], "caution": "Some of these results are doubtful; see the notes after them.", "structure": {"cell": {"a": 17.924, "b": 4.244, "c": 7.876, "beta": 90.7}, "sites": [["Li", "2a", 0, 0, 0], ["Li", "4i", 0.3781, 0, 0.774], ["Y", "2c", 0, 0, 0.5], ["Ac", "4i", 0.307, 0, 0.2446], ["Se", "4i", 0.1572, 0, 0.0254], ["Se", "4i", 0.1592, 0, 0.4728], ["Se", "4i", 0.4843, 0, 0.2541]], "relaxed_in": "r²SCAN+rVV10", "starting_structure": "a calculated one from the Alexandria database"}, "values": {"sites": {"Li1": {"Vzz_1e21_V_per_m2": -0.044, "asymmetry": 0.79, "Vzz_axis": "along a (towards a neighbouring Se)", "isotope": "7Li", "quadrupole_coupling_size_MHz": 0.043, "highest_NQR_line_MHz": 0.023}, "Li2": {"Vzz_1e21_V_per_m2": 0.053, "asymmetry": 0.07, "Vzz_axis": "at 58° to its shortest bond (to Se)", "isotope": "7Li", "quadrupole_coupling_size_MHz": 0.051, "highest_NQR_line_MHz": 0.026}, "Y": {"Vzz_1e21_V_per_m2": -1.62, "asymmetry": 0.75}, "Ac": {"Vzz_1e21_V_per_m2": -11.6, "asymmetry": 0.67}, "Se1": {"Vzz_1e21_V_per_m2": -2.08, "asymmetry": 0.77}, "Se2": {"Vzz_1e21_V_per_m2": -0.83, "asymmetry": 0.41}, "Se3": {"Vzz_1e21_V_per_m2": 2.77, "asymmetry": 0.86}}}, "ground_state": {"method": "r²SCAN+rVV10", "program": "dft", "energy_above_hull_meV_per_atom": 26, "magnetic_order": "none"}, "notes_on_the_results": {"notes": ["Where the asymmetry is near 1, Vzz's sign and axis say little."]}, "run_times": {"this_property": ["r²SCAN+rVV10 single point with electric field gradients (12 atoms, 150 k-points): 20 s on 16 vCPUs (Intel Xeon)."]}}